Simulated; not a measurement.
{"formula": "TiCr3Ge2C2", "space_group": "P3m1", "property": "orbital make-up of the electronic states", "method": {"name": "r²SCAN, with Löwdin's projections of the states", "program": "our DFT code", "known_error": "In our tests on 61 crystals, our DFT code and VASP agreed within 0.05 eV on a centre and 1 point on a share nine times in ten, but another choice of orbitals often changes a share by 10 to 60% of itself, and typically moves a centre by 0.1 eV, or by 0.3 for an early metal's d and 0.7 for a metal's p."}, "notes": ["Our DFT code projects the states on free atoms' orbitals, made orthogonal by Löwdin's method, and our own script averages over energy, so counts and shares are approximate.", "A shell's centre is the mean energy of the middle 80% of its filled states, over all its element's atoms, and its marks are the means around their 10% and 90% points. Its count includes its share of the bonds, so a formally empty shell has one too.", "Energies are from the Fermi level, and states are counted down to −17 eV. A shell may have gaps between its marks, so its centre is a mean and needn't be a level. Weight in a distant band can pull a mark far out, and the centre too.", "Densities of states are of both spins, and are converged to about 5%, except beside narrow peaks and in dips. Those at the Fermi level are averaged over about 0.1 eV, so beside a steep edge they take in its tail.", "The rest of the states lies in shells that aren't named, such as most elements' outer s, or in no orbital, as between the atoms. Most metals' empty p shells aren't projected on, so their neighbours' counts and shares take in part of that weight.", "The remaining notes are on the crystal's structure and ground state.", "r²SCAN puts the magnetic metals Cr, Fe and Co too low in energy beside many of their compounds, so one that has been made can seem unstable, most of all where that element is among its competing phases.", "r²SCAN can give a metal moments that are too large, or that the real one lacks, and can choose the wrong order."], "structure": {"cell": {"a": 3.037, "c": 12.308}, "sites": [["Ti", "1a", 0, 0, 0], ["Cr", "1a", 0, 0, 0.3326], ["Cr", "1b", "1/3", "2/3", 0.4979], ["Cr", "1b", "1/3", "2/3", 0.822], ["Ge", "1a", 0, 0, 0.6603], ["Ge", "1b", "1/3", "2/3", 0.1687], ["C", "1c", "2/3", "1/3", 0.4158], ["C", "1c", "2/3", "1/3", 0.9021]], "relaxed_in": "r²SCAN", "starting_structure": "a calculated one, made by putting other elements into a structure from the Materials Project or the Crystallography Open Database and relaxing it with the learned potential PET-OMat"}, "values": {"filled_shells": {"Ti 3d": {"electrons_per_atom": 2.9, "centre_eV": -2.84, "lower_mark_eV": -7.4, "upper_mark_eV": -0.6}, "Cr 3d": {"electrons_per_atom": 5.0, "centre_eV": -2.73, "lower_mark_eV": -6.4, "upper_mark_eV": -0.7}, "Ge 4s": {"electrons_per_atom": 1.5, "centre_eV": -8.89, "lower_mark_eV": -11.4, "upper_mark_eV": -4.4}, "Ge 4p": {"electrons_per_atom": 2.8, "centre_eV": -3.58, "lower_mark_eV": null, "upper_mark_eV": -1.2}, "C 2p": {"electrons_per_atom": 3.3, "centre_eV": -4.41, "lower_mark_eV": -6.0, "upper_mark_eV": -2.3}}, "states_at_the_fermi_level_per_eV_per_atom": 0.5, "mean_states_per_eV_per_atom_in_ranges_from_the_fermi_level": {"−1.5 to 0 eV": 0.55, "−0.3 to 0 eV": 0.43, "0 to 0.3 eV": 0.6, "0 to 1.5 eV": 0.55}, "shares_at_the_fermi_level_percent": {"Cr 3d": 64, "Ti 3d": 15, "Ge 4p": 14, "C 2p": 3, "Ge 4s": 1, "the rest": 3}, "states_at_the_fermi_level_per_eV_per_atom_of_its_element": {"Ti 3d": 0.59, "Cr 3d": 0.85, "Ge 4s": 0.025, "Ge 4p": 0.29, "C 2p": 0.067}}, "ground_state": {"method": "r²SCAN", "program": "our DFT code", "energy_above_hull_meV_per_atom": 15, "magnetic_order": "ferrimagnetic"}, "notes_on_the_results": {"notes": ["Part of Ge 4p lies far down, among the s bands, which pull its lower mark down to −8.2 eV, so that isn't given as a value.", "Within 1.5 eV of the Fermi level the density of states, per eV and atom and averaged over about 0.1 eV, is highest (0.74) at −0.95 eV. Within 1.5 eV of the Fermi level it is lowest (0.37) at −0.35 eV."]}, "run_times": {"this_property": ["Our DFT code, r²SCAN single point with density of states (8 atoms, 507 k-points, 3,750-point k-mesh for the density of states, spin-polarised): 58 s on 16 vCPUs (AMD EPYC)."]}}